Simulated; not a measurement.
{"reaction": "NBr2 → NBr + Br", "what": "Loss of Br from nitrogen dibromide as a radical, in the gas", "about": "Each species is calculated as one uncharged molecule in vacuum, in its lowest form found, whatever its form in a real solid, liquid or vapour. Molecules are chosen to fill series, and some have never been made.", "series": ["Loss of Br from MBr2 as a radical, in the gas", "Loss of X from NX2 as a radical, in the gas", "Loss of Br from NBrₙ as a radical, in the gas"], "method": {"program": "The DFT code, in Gaussian basis sets, with all electrons and scalar relativity (X2C).", "structures": "Shapes, conformers and spins were searched with the learned potential OrbMol-v2. The lowest few of each spin were then relaxed in PBE0-D3(BJ), which also gave the harmonic vibrations. That used x2c-TZVPPall on C and H, and the energies' basis on other atoms.", "energies": "Single points on those structures, each with a search for lower electronic states, in x2c-TZVPPall (quadruple zeta from K on) with added diffuse functions, and with no counterpoise correction. Open shells are unrestricted, and so is a singlet where that lowers it. Each species has the spin that is lowest in ωB97M-V, which is the main method. ωB97M(2) is a double hybrid.", "CCSD(T)": "On restricted Hartree–Fock orbitals, in x2c-TZVPPall, plus MP2's change on going to x2c-QZVPPall with added diffuse functions. Hf to Hg instead have cc-pwCVTZ-PP and cc-pwCVQZ-PP, with core potentials. The valence is correlated, with any shells just under it, and the rest is frozen. It isn't extrapolated to a complete basis.", "thermal_terms": "An ideal gas at 1 bar, of rigid rotors with PBE0-D3(BJ)'s unscaled harmonic vibrations. The entropy of modes under about 100 cm⁻¹ is damped by Grimme's formula. Only one conformer counts, so entropies and free energies of floppy molecules are rough. All the methods share these terms, and the spin–orbit shift.", "charges_and_bond_orders": "Intrinsic charges and spin populations come from the DFT code's own form of intrinsic atomic orbitals, and bond orders are Wiberg–Mayer indices in similar orbitals.", "spin_orbit_coupling": "Only degenerate radicals' first-order lowering is counted, from their PBE0 orbitals, or for a free atom from the DFT code's built-in PBE atom."}, "check_against_measurements": "This reaction counts as unchecked, as the check had too few cases like it. On 36 measured main-group bond enthalpies (nearly all to H, halogens or alkyls, and none of them to Ga or In), ωB97M-V is off by a mean of 10 kJ/mol (3.1%), and passes the marks that were set beforehand.", "check_of_the_search": "Of 139 random reactions that were searched again, with 2.5 times the effort and other random starts, 0 of 263 species and 2 of 32 saddles came out over 4 kJ/mol lower. The largest fall in a barrier was 41 kJ/mol (13%). The reaction enthalpies moved by a mean of 0.1 kJ/mol (0.04%). That leaves out 1 whose repeat hadn't ended.", "products_less_reactants": {"enthalpy_at_298_K_kJ_per_mol": {"ωB97M-V": 144.9, "PBE0-D3(BJ)": 157.7, "r²SCAN-D4": 159.5, "ωB97M(2)": 152.0, "CCSD(T)": 149.4}, "agreement": "The 5 values agree on its sign. They span 15 kJ/mol, or 10% of ωB97M-V's.", "its_parts_kJ_per_mol": {"ωB97M-V electronic energy": 161.6, "spin–orbit shift": -15.5, "PBE0-D3(BJ) zero-point energy": -4.2, "heating to 298 K": 3.0}, "PBE0-D3(BJ)_entropy_at_298_K_J_per_mol_K": 116, "ωB97M-V_Gibbs_energy_at_1_bar_kJ_per_mol": {"298 K": 110, "500 K": 87, "700 K": 63}, "D3(BJ)_dispersion's_part_of_PBE0's_value_kJ_per_mol": 4.6}, "the_broken_bond_in_PBE0-D3(BJ)": {"ligand": "Br", "distances_Å": {"N–Br": 1.841}, "bond_order": 1.19, "relaxed_force_constant_N_per_m": 262, "ligand's_intrinsic_charge_e": 0.2, "ligand's_Bader_charge_e": 0.21, "electronic_energy_to_part_the_unrelaxed_fragments_kJ_per_mol": 179, "their_relaxation_afterwards_kJ_per_mol": {"the rest": -5, "the ligand": 0}}, "ceilings_on_the_rate": {"method": "A rough ceiling, as no path was searched: the equilibrium constant, times the rate at which the two products would rejoin if every collision of hard spheres 5 Å across did so, and at most kT/h. A barrier to rejoining, a change of spin or the need to line up makes the real rate lower, perhaps by powers of ten. It's the forward rate alone, in the high-pressure limit, so a small molecule at a reactor's pressure can be far slower, and a surface far faster. The rates aren't checked against measurements, and an error of 10 kJ/mol changes one 8-fold at 300 °C. The methods share their entropies, whose error can be tenfold too, and isn't in the spread.", "200 °C": {"log10_of_the_rate_per_s": {"ωB97M-V": -0.2, "PBE0-D3(BJ)": -1.6, "r²SCAN-D4": -1.8, "ωB97M(2)": -1.0, "CCSD(T)": -0.7}, "spread_across_methods_in_powers_of_ten": 1.6, "in_ωB97M-V": {"set_by": "the products' parting", "ΔH_kJ_per_mol": 145, "log10_of_the_prefactor_of_exp(−ΔH/RT)_per_s": 15.9}}, "300 °C": {"log10_of_the_rate_per_s": {"ωB97M-V": 2.6, "PBE0-D3(BJ)": 1.4, "r²SCAN-D4": 1.3, "ωB97M(2)": 1.9, "CCSD(T)": 2.2}, "spread_across_methods_in_powers_of_ten": 1.3, "in_ωB97M-V": {"set_by": "the products' parting", "ΔH_kJ_per_mol": 146, "log10_of_the_prefactor_of_exp(−ΔH/RT)_per_s": 15.8}}, "400 °C": {"log10_of_the_rate_per_s": {"ωB97M-V": 4.5, "PBE0-D3(BJ)": 3.5, "r²SCAN-D4": 3.4, "ωB97M(2)": 4.0, "CCSD(T)": 4.2}, "spread_across_methods_in_powers_of_ten": 1.1, "in_ωB97M-V": {"set_by": "the products' parting", "ΔH_kJ_per_mol": 146, "log10_of_the_prefactor_of_exp(−ΔH/RT)_per_s": 15.8}}}, "species": [{"species": "NBr2", "name": "nitrogen dibromide", "formula": "Br2N", "spin": "doublet", "⟨S²⟩_in_ωB97M-V": 0.759, "starts_relaxed": {"by the learned potential": 8, "by DFT, until clearly higher": 3}, "in_PBE0-D3(BJ)": {"bonds_to_the_centre": [{"ligand": "Br", "count": 2, "distances_Å": {"N–Br": 1.841}, "bond_order": 1.19, "relaxed_force_constant_N_per_m": 262, "ligand's_intrinsic_charge_e": 0.2}], "angles_degrees": {"Br–N–Br": [112]}, "centre's_charge_e": {"intrinsic": -0.41, "Bader": -0.42}, "centre's_intrinsic_spin_population": 0.8, "dipole_moment_D": 0.87, "highest_filled_level_eV": -7.67, "orbital_gap_eV": 4.11, "zero_point_energy_kJ_per_mol": 8.6, "entropy_at_298_K_J_per_mol_K": 295, "strongest_harmonic_infrared_bands_[cm⁻¹,km/mol]": [[649, 128]], "atoms_Å": "N 0.000 0.000 0.000; Br -0.697 -0.162 1.697; Br 1.545 -0.980 -0.210"}}, {"species": "NBr", "name": "nitrogen monobromide", "formula": "BrN", "spin": "triplet", "⟨S²⟩_in_ωB97M-V": 2.014, "spins_tried": ["singlet", "triplet"], "starts_relaxed": {"by the learned potential": 18, "by DFT, until clearly higher": 2}, "in_PBE0-D3(BJ)": {"bonds_to_the_centre": [{"ligand": "Br", "count": 1, "distances_Å": {"N–Br": 1.768}, "bond_order": 1.5, "relaxed_force_constant_N_per_m": 369, "ligand's_intrinsic_charge_e": 0.3}], "centre's_charge_e": {"intrinsic": -0.3, "Bader": -0.28}, "centre's_intrinsic_spin_population": 1.76, "dipole_moment_D": 1.32, "highest_filled_level_eV": -8.03, "orbital_gap_eV": 5.25, "zero_point_energy_kJ_per_mol": 4.3, "entropy_at_298_K_J_per_mol_K": 235, "strongest_harmonic_infrared_bands_[cm⁻¹,km/mol]": [[724, 38]], "atoms_Å": "N 0.000 0.000 0.000; Br -1.582 -0.698 0.370"}}, {"species": "Br", "name": "bromine atom", "formula": "Br", "smiles": "[Br]", "spin": "doublet", "⟨S²⟩_in_ωB97M-V": 0.752}], "run_times": ["search over shapes, conformers and spins, with the learned potential OrbMol-v2, 2 runs (2 to 3 atoms): 8 to 12 s each on 4 vCPUs (AMD EPYC).", "PBE0-D3(BJ) relaxations and vibrations, in the DFT code, 3 runs (1 to 3 atoms): 7 to 153 s each on 4 vCPUs (AMD EPYC, Intel Xeon).", "single points in four functionals, with PBE0's charges and bond orders, in the DFT code, 3 runs (1 to 3 atoms): 12 to 37 s each on 4 vCPUs (AMD EPYC, Intel Xeon).", "CCSD(T) in a triple-zeta basis, and MP2 in a quadruple-zeta one, in the DFT code (3 atoms): 23 s on 8 vCPUs (AMD EPYC).", "CCSD(T) in a triple-zeta basis, and MP2 in a quadruple-zeta one, in the DFT code, 2 runs (1 to 2 atoms): 4 to 9 s each on 4 vCPUs (AMD EPYC).", "PBE0-D3(BJ) single points of the two unrelaxed fragments, in the DFT code (2 atoms): 7 s on 4 vCPUs (AMD EPYC)."]}